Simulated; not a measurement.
{"film": "amorphous Ga₂O₃", "defect": "an oxygen vacancy", "method": "Plane-wave PAW DFT in VASP 6.6.1, with the potentials In_d, Ga_d_GW, Zn, O and H, at 450 eV, in a periodic amorphous cell of about 72 metal atoms, made self-consistent at the one k-point (¼, ¼, ¼). Each run begins with a rough one in PBEsol, which in a charged cell gives a BRMIX warning, as it starts from neutral atoms. Every run is a single point at a structure that r²SCAN relaxed in our DFT code, in a cell that a learned potential had quenched. A defect's structure is a minimum from a search about one site. It needn't be the lowest there, nor its charge the stable one. The cell has one defect for about 100 O, and a uniform background cancels any charge. Its O are matched to the perfect film's by the least movement, which also names any vacant site, and a distance from the defect is from the nearest of that site and its H. The O K edge is the absorption of X-rays by one O's 1s electron, in the dipole approximation, as the mean of three polarisations. The cell is made self-consistent, without spin, with a whole 1s electron or half of one taken from that O and from the cell, in the meta-GGA r²SCAN or LAK. With that density held, the empty levels are found at four special k-points. A line's energy is its level, plus the cost in total energy of the whole hole in the same functional, plus one constant for each method, which puts crystalline ZnO's highest peak at 537.6 eV, the median of seven published spectra, which span 1.1 eV. Lines are Gaussians, 1 eV wide at half height, and there are no vibrations or excitations of a second electron. Everything is for 528 to 548 eV. The edge is where the cross-section first reaches 0.25 Mb, the mean energy is weighted by it, and a peak is a maximum that stands out by 3% of the highest. An initial-state shift is the depth of r²SCAN's 1s level with no hole, less the mean in the perfect cell. For that, the levels of the half of the atoms that lie furthest from the defect are aligned with the perfect cell's. The O is the hydroxyl's, or at a vacancy the one within 4 Å whose level the vacancy changes most, up or down. It's compared with the O at the same site of the perfect film. A film's spectrum would be the mean over all its O. In, Ga and Zn count as bonded to O within 2.65, 2.35 and 2.5 Å, and to H within 2.45, 2.2 and 2.25, and H to O within 1.3.", "film's_making": "The film is modelled by 8 cubic, periodic and stoichiometric cells of 180 atoms, with no surface and no hydrogen of their own. A learned potential cooled each from a melt, at 10 K/ps from 1,900 to 700 K, at no pressure. r²SCAN relaxed the cells to zero pressure, though a cube keeps a shear stress of about 1 GPa, and aged them: it put a vacancy (neutral, and +2) or a proton at each O, or a hydride beside each metal atom, relaxed, undid that and relaxed again, and kept any form that was over 0.04 eV lower with no O–O or metal–metal bond. A wider search can still find lower ones. A sputtered or ALD film isn't made so, and its structure may differ.", "known_errors": "At three sites in r²SCAN with a whole hole, a 3×3×3 mesh in place of the four k-points changed the cross-section by 1% on average, and moved the edge and peaks by at most 0.1 eV, though a faint peak can come or go. No larger cell was tried, and no second code has repeated a spectrum.", "lab_check": "Six measured peaks of crystalline β-Ga₂O₃, In₂O₃ and Mg(OH)₂ were compared with our nearest ones. On the scale that we had fixed beforehand, from the highest peaks of ZnO and MgO, r²SCAN's with a whole hole were 1.0 eV off on average, or 30% of the peaks' spacing, which misses our bar of 15%. That matched different peaks of MgO, so after seeing the spectra we set the scale here on ZnO alone. On it the miss is 0.5 eV (15%) with a whole hole in either functional, which is no fresh test. Half a hole does as well on the oxides, but gives no separate first peak in the hydroxide. The heights weren't checked, and we found no measured spectrum of a film like these or of a defect.", "series": "O K edges: oxygen vacancies in amorphous Ga₂O₃", "cell": {"name": "cell 4, site 179, from a later search", "atoms_with_no_defect": "Ga72 O108", "side_Å": 12.82, "film's_density_g/cm³": 5.26}, "charge": "0", "metals_about_the_vacant_site_in_the_perfect_film": "Ga3", "atoms_within_4_Å_of_the_defect_or_described_below,_by_their_numbers_in_this_cell,_xyz_in_Å": "the vacant site: 0.00 0.00 0.00; Ga 8: 0.57 0.32 1.03; Ga 66: -1.85 0.17 0.35; O 75: 1.68 -0.94 0.03; Ga 47: 1.58 -0.45 -1.84; O 167: 1.08 1.37 -1.89; O 174: 1.80 1.76 0.96; O 127: -0.06 -2.35 1.73; O 120: -2.58 -1.40 -0.38; O 122: 0.49 0.02 2.92; O 103: 0.71 -1.92 -2.59; Ga 34: 1.77 -2.79 0.54; O 166: -1.78 1.39 -2.52; Ga 22: 1.84 2.75 -0.89; O 171: -2.63 0.77 2.12; O 123: -3.22 1.44 -0.25; O 89: -1.66 3.30 0.38; O 72: 0.48 -3.75 -0.38; Ga 69: 0.01 -1.70 3.46; Ga 6: -2.28 2.83 -1.40; Ga 48: -0.17 2.24 -3.30; Ga 43: -1.39 -3.54 1.22", "about_this_form": ["A wider search in r²SCAN has since found a lower form at this site and charge.", "The film doesn't go back once this defect is undone, so its changes include a lasting rearrangement."], "O": "atom 123", "is": "the most changed O within 4 Å", "neighbours_(and_how_many_O_each_metal_has)": "Ga at 1.92 Å (5 O), Ga at 1.96 Å (3 O), Ga at 2.03 Å (5 O), Ga at 2.10 Å (5 O)", "from_the_defect_Å": 3.53, "in_the_perfect_film": "Ga at 1.82 Å (4 O), Ga at 1.98 Å (5 O), Ga at 2.00 Å (5 O)", "moved_from_there_Å": 0.17, "initial-state_shift_in_r²SCAN_eV": 0.12, "of_which_the_change_from_the_perfect_film_eV": 0.64, "absorption_in_the_perfect_film": {"cross-section_in_Mb_at_every_0.5_eV_from_528_eV": {"r²SCAN, whole hole": "0.00 0.00 0.00 0.00 0.00 0.00 0.02 0.07 0.16 0.37 0.73 0.99 1.00 0.81 0.61 0.57 0.66 0.75 0.80 0.74 0.64 0.65 0.64 0.65 0.76 0.95 1.03 0.81 0.53 0.41 0.39 0.39 0.37 0.35 0.35 0.36 0.39 0.41 0.39 0.38 0.39", "r²SCAN, half a hole": "0.00 0.00 0.00 0.00 0.00 0.01 0.03 0.09 0.18 0.34 0.57 0.79 0.91 0.85 0.71 0.68 0.74 0.83 0.88 0.81 0.76 0.71 0.66 0.68 0.82 1.14 1.32 1.07 0.76 0.62 0.58 0.53 0.48 0.45 0.43 0.43 0.46 0.46 0.45 0.45 0.44", "LAK, whole hole": "0.00 0.00 0.00 0.00 0.00 0.00 0.02 0.07 0.17 0.39 0.72 0.96 0.94 0.75 0.58 0.58 0.68 0.76 0.78 0.70 0.60 0.61 0.60 0.62 0.73 0.90 0.98 0.78 0.51 0.40 0.40 0.40 0.37 0.35 0.35 0.37 0.40 0.40 0.38 0.37 0.38"}, "peaks_in_eV_(and_Mb)": {"r²SCAN, whole hole": "533.7 (1.03), 537.0 (0.80), 540.9 (1.04), 546.4 (0.41)", "r²SCAN, half a hole": "534.1 (0.91), 536.9 (0.88), 540.9 (1.32)", "LAK, whole hole": "533.7 (0.99), 536.9 (0.78), 540.9 (0.99), 546.3 (0.40)"}, "edge_eV": {"r²SCAN, whole hole": 532.26, "r²SCAN, half a hole": 532.25, "LAK, whole hole": 532.22}, "mean_energy_eV": {"r²SCAN, whole hole": 539.03, "r²SCAN, half a hole": 539.44, "LAK, whole hole": 539.04}}, "absorption_with_the_defect": {"cross-section_in_Mb_at_every_0.5_eV_from_528_eV": {"r²SCAN, whole hole": "0.00 0.00 0.00 0.00 0.00 0.00 0.00 0.01 0.03 0.13 0.39 0.81 1.14 1.12 0.93 0.73 0.70 0.72 0.75 0.77 0.71 0.66 0.70 0.74 0.68 0.69 0.83 0.93 0.86 0.62 0.42 0.35 0.33 0.35 0.40 0.41 0.38 0.38 0.42 0.40 0.35", "r²SCAN, half a hole": "0.00 0.00 0.00 0.00 0.00 0.00 0.00 0.02 0.07 0.20 0.39 0.65 0.89 1.01 0.93 0.84 0.81 0.84 0.89 0.87 0.79 0.77 0.82 0.79 0.74 0.85 1.04 1.21 1.12 0.79 0.56 0.49 0.47 0.50 0.52 0.47 0.46 0.50 0.49 0.44 0.40", "LAK, whole hole": "0.00 0.00 0.00 0.00 0.00 0.00 0.00 0.01 0.04 0.15 0.42 0.81 1.09 1.06 0.89 0.70 0.69 0.72 0.75 0.74 0.67 0.62 0.65 0.68 0.64 0.66 0.80 0.91 0.83 0.60 0.42 0.35 0.34 0.36 0.39 0.40 0.37 0.38 0.41 0.39 0.33"}, "peaks_in_eV_(and_Mb)": {"r²SCAN, whole hole": "534.2 (1.17), 537.4 (0.77), 539.4 (0.74), 541.6 (0.94), 545.3 (0.41), 547.1 (0.42)", "r²SCAN, half a hole": "534.5 (1.01), 537.2 (0.90), 539.1 (0.82), 541.6 (1.22), 544.9 (0.52), 546.7 (0.50)", "LAK, whole hole": "534.1 (1.10), 537.2 (0.76), 539.4 (0.68), 541.6 (0.91), 545.3 (0.41), 547.1 (0.42)"}, "edge_eV": {"r²SCAN, whole hole": 532.77, "r²SCAN, half a hole": 532.66, "LAK, whole hole": 532.73}, "mean_energy_eV": {"r²SCAN, whole hole": 539.21, "r²SCAN, half a hole": 539.6, "LAK, whole hole": 539.22}}, "change_from_the_perfect_film_eV": {"edge": {"r²SCAN, whole hole": 0.51, "r²SCAN, half a hole": 0.41, "LAK, whole hole": 0.5}, "mean energy": {"r²SCAN, whole hole": 0.18, "r²SCAN, half a hole": 0.16, "LAK, whole hole": 0.18}}, "run_times": ["r²SCAN ground state, with core levels and field gradients, in VASP, 2 runs (179 to 180 atoms): 483 to 723 s each on 16 vCPUs (AMD EPYC, Intel Xeon).", "r²SCAN single point with a core hole, and its absorption at that density, in VASP, 2 runs (179 to 180 atoms): 2,263 to 2,696 s each on 16 vCPUs (AMD EPYC).", "r²SCAN single point with half a core hole, and its absorption at that density, in VASP, 2 runs (179 to 180 atoms): 2,129 to 2,350 s each on 16 vCPUs (Intel Xeon).", "LAK single point with a core hole, and its absorption at that density, in VASP, 2 runs (179 to 180 atoms): 1,764 to 2,093 s each on 16 vCPUs (AMD EPYC, Intel Xeon).", "LAK ground state, with core levels and field gradients, in VASP, 2 runs (179 to 180 atoms): 747 to 801 s each on 16 vCPUs (AMD EPYC, Intel Xeon)."]}